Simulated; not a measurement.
{"formula": "WMoB2", "space_group": "I4_1md", "property": "Bader charges", "method": {"name": "r²SCAN, with Bader's analysis of the density", "program": "our DFT code", "known_error": "In our tests on over 100 crystals, our DFT code's and VASP's mean charges of an element differed by 0.01 e in the median, and by about 0.3 e at most, in perchlorates, where our DFT code's match a calculation with all the electrons."}, "notes": ["A Bader charge is not an oxidation state: in a salt it's usually smaller, and in an alloy it also counts how the atoms share the space.", "Our own script averages the atoms' charges, and gives any maximum of the density on a bond between two like atoms of a non-metal or metalloid to those atoms.", "Electrons between the atoms, as in an electride, count as an atom's unless the density has a maximum there.", "The values leave out spin–orbit coupling."], "structure": {"cell": {"a": 3.122, "c": 16.929}, "sites": [["W", "4a", 0, 0, 0], ["Mo", "4a", 0, 0, 0.3938], ["B", "4a", 0, 0, 0.5407], ["B", "4a", 0, 0, 0.8523]], "relaxed_in": "r²SCAN", "starting_structure": "a calculated one from the Open Quantum Materials Database"}, "values": {"mean_charges_e": {"W": 0.82, "Mo": 0.76, "B": -0.79}, "mean_basin_volumes_Å3": {"W": 13.0, "Mo": 12.3, "B": 8.0}}, "ground_state": {"method": "r²SCAN", "program": "our DFT code", "energy_above_hull_meV_per_atom": 0, "magnetic_order": "none"}, "run_times": {"this_property": ["Our DFT code, r²SCAN single point with Bader charges (8 atoms, 1,024 k-points): 24 s on 4 vCPUs (AMD EPYC)."]}}